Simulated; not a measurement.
{"formula": "Ba3Lu4O9", "space_group": "R32", "property": "point defect", "of": {"defect": "Lu vacancy", "site": ["Lu", "6c", 0, 0, 0.157]}, "method": {"name": "r²SCAN supercell at one k-point, searched from several starting structures in PBEsol, corrected for its size, and set against HSE06's band edges", "program": "VASP 6.6.1, with our DFT code for the band edges and the permittivity, and pydefect 0.10.1 for the correction", "known_error": "This sort of defect wasn't checked systematically, but donors' levels deeper than 0.1 eV were 0.4 eV from measured ones on average, and anion vacancies' 0.6 eV; formation energies were 0.5 eV off for Schottky and Frenkel pairs, nearly all in halides, and a like calculation of neutral oxygen vacancies was 0.8 eV off."}, "notes": ["Only the nearest neighbours are listed, so longer bonds may be left out.", "The remaining notes are on the crystal's structure and ground state.", "The gap in r²SCAN is typically 20 to 30% too narrow, by our tests."], "caution": "Some of these results are doubtful; see the notes after them.", "structure": {"cell": {"a": 5.999, "c": 24.889}, "sites": [["Ba", "3a", 0, 0, 0], ["Ba", "6c", 0, 0, 0.4183], ["Lu", "6c", 0, 0, 0.157], ["Lu", "6c", 0, 0, 0.2819], ["O", "9d", 0.5498, 0, 0], ["O", "18f", 0.0121, 0.4611, 0.4436]], "relaxed_in": "r²SCAN", "starting_structure": "a calculated one from the Open Quantum Materials Database"}, "values": {"stable_charges": null, "transition_levels": null, "formation_energy_with_fermi_level_at_valence_band_top_eV": null, "formation_energy_with_fermi_level_in_mid_gap_eV": null}, "ground_state": {"method": "r²SCAN", "program": "our DFT code", "energy_above_hull_meV_per_atom": 8, "magnetic_order": "none"}, "notes_on_the_results": {"notes": ["Charges from +3 to −3 were calculated, in a supercell of 64 atoms whose images lie 10.8 Å apart. There, at one mean-value k-point, away from Γ, VASP relaxed 45 defect structures with PBEsol, and then, with r²SCAN, the best at each charge that the defect held. A relaxation stops, often at its first step in the second functional, once it is predicted to gain under 4 meV more in the first or 8 meV in the second, and that gain is counted. One that runs out of steps may have up to 50 meV left. The size correction (after Kumagai and Oba) uses a static permittivity of 21 to 58 by axis. Of two sites it is on the one that is lowest at a charge of −3, by 0.04 eV in PBEsol. Its other charges were started only there, and on another site its levels may differ.", "The band edges are HSE06's, by our DFT code, 4.7 eV apart. Aligned by the mean electrostatic potential, HSE06's valence-band top lies 0.97 eV below r²SCAN's, and its conduction-band bottom 0.16 eV above r²SCAN's, whose gap is 3.57 eV with the supercell's settings. Unless it is said below, a deep level stays put while those edges move, so its depth changes by that edge's shift.", "The defect's levels aren't settled, since r²SCAN puts Lu's 4f levels so high that they make much of the valence-band top, and would take a hole that belongs elsewhere.", "What follows is what came out all the same, and none of it is settled. Started from the distortion around one of the defect's states, the perfect supercell falls by 0.52 eV in PBEsol, and each state's energy may hold a gain of that kind. As the Fermi level rises through the gap, the defect's charge goes from +3 to +1, then −3. (+3/+1) lies 0.38 eV above the valence-band top and 4.32 eV below the conduction-band bottom. It takes more than one electron at once (negative U), and there the charge +2 lies 0.52 eV higher. (+1/−3) lies 1.52 eV above the valence-band top and 3.18 eV below the conduction-band bottom. It takes more than one electron at once (negative U), and there the charge 0 lies 0.25 eV higher, −1 lies 0.18 eV higher and −2 lies 0.46 eV higher.", "At a charge of −3, one Ba atom nearby moves 1.1 Å towards the site, and then has 6 O at 2.65 to 2.91 Å. At a charge of +1, one O atom nearby moves 2.1 Å, into the empty site, and then has 2 O at 1.49 Å. At a charge of +3, one O atom nearby moves 2.3 Å, into the empty site, and then has 1 O at 1.35 Å, while one other O atom moves 1.7 Å, and 4 atoms have between them formed 2 O–O bonds of 1.35 to 1.41 Å.", "At a charge of −1 it can rearrange, but the best such structure that was found misses being stable by 0.18 eV where it comes nearest: one O atom nearby moves 1.8 Å, and then has 1 O at 1.53 Å.", "Formation energy, not settled: 1.59 eV with the Fermi level in mid-gap (1.80 eV at the valence-band top and −5.46 eV at the conduction-band bottom), under the conditions of growth that favour the defect most, with a chemical potential, counted from the element at 0 K, of −8.12 eV for Lu, in equilibrium with O₂ gas at 1000 K and 1 bar and solid BaO from the Materials Project. Under the conditions that favour it least, it costs 6.77 eV more. Where the energy is below zero, the defect would form until it had moved the Fermi level.", "At a charge of +1 the defect can capture an electron from the conduction-band bottom, which frees 2.92 eV. Its luminescence isn't settled, since its levels aren't, so these numbers are only for information. The atoms then rearrange, by 17.3 amu^½ Å in mass-weighted distance, and give 2.69 eV to phonons, so the emission peaks at 0.24 eV. Of that relaxation, 0.41 eV is the correction for the cell's size, mostly for the ions' polarisation beyond it. The motion and its forces are only those within the cell. An atom moves by 1.5 Å or more, so that distance is too long if a like site lies nearer. By the forces that set off that motion, the phonons' mean energy is 40 meV, and so the Huang–Rhys factor is 68. That makes the band 0.77 eV wide at half its height in the cold, and 0.96 eV at 300 K. The two states' parabolas cross 0.01 eV up, which is the classical barrier to capture without light. Any error in HSE06's gap passes into these energies. This capture is at the level (+1/0), 1.77 eV above the valence-band top and 2.92 eV below the conduction-band bottom. That isn't among the levels above, since the state at a charge of 0 misses being stable by 0.25 eV where it comes nearest. In that state, with one unpaired electron and 57% of the atoms' spin on three O, one O atom nearby moves 1.8 Å, and then has 1 O at 1.52 Å.", "At a charge of +2, +1, 0 and −1 at least one starting structure didn't settle, or rearranged the whole cell, and is left out. At a charge of −1 or above, the vacancy's holes can bond the anions around it in many ways. So further starting structures brought those anions together, or moved one towards the empty site. The most promising new structures, if any, were also relaxed in r²SCAN, and count where it finds them clearly lower. A still lower one isn't ruled out.", "The remaining notes are on the crystal's structure and ground state.", "The crystal lies 8 meV per atom above another structure of this formula, one from the Materials Project in space group R3."]}, "run_times": {"this_property": ["Our DFT code, r²SCAN single point (16 atoms, 49 k-points): 8 s on 4 vCPUs (AMD EPYC).", "Our DFT code, HSE06 single point with band energies (16 atoms, 25 k-points, bands at 4 k-points): 2.3 min on 16 vCPUs (Intel Xeon).", "Our DFT code, r²SCAN single point with band energies (16 atoms, 108 k-points, bands at 4 k-points): 12 s on 4 vCPUs (AMD EPYC).", "Our DFT code, r²SCAN DFPT Γ-point phonons, permittivity and Born charges with their ground state (16 atoms, 49 k-points, further k-points of its own for the field's response): 56 s on 16 vCPUs (AMD EPYC).", "pydefect, finite-size charge corrections, 49 runs: 1 to 4 s each on 4 vCPUs, summing to 2.0 min.", "Its runs, timed or not, include those on the perfect crystal, and any on an element, but not those behind its hull of competing phases."]}}